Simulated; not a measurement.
{"formula": "Y3Cu3Sb4", "space_group": "I-43d", "property": "orbital make-up of the electronic states", "method": {"name": "r²SCAN, with Löwdin's projections of the states", "program": "our DFT code", "known_error": "In our tests on 61 crystals, our DFT code and VASP agreed within 0.05 eV on a centre and 1 point on a share nine times in ten, but another choice of orbitals often changes a share by 10 to 60% of itself, and typically moves a centre by 0.1 eV, or by 0.3 for an early metal's d and 0.7 for a metal's p."}, "notes": ["Our DFT code projects the states on free atoms' orbitals, made orthogonal by Löwdin's method, and our own script averages over energy, so counts and shares are approximate.", "A shell's centre is the mean energy of the middle 80% of its filled states, over all its element's atoms, and its marks are the means around their 10% and 90% points. Its count includes its share of the bonds, so a formally empty shell has one too.", "Energies are from the valence-band top, and states are counted down to −12 eV, or −17 for Y 4d, Sb 5s and Sb 5p. A shell may have gaps between its marks, so its centre is a mean and needn't be a level. Weight in a distant band can pull a mark far out, and the centre too.", "The shares of the highest filled and the lowest empty state are means over any states that are degenerate with them. Those within 0.3 eV can differ, since a flatter band nearby can outweigh that state.", "The rest of the states lies in shells that aren't named, such as most elements' outer s, or in no orbital, as between the atoms. Most metals' empty p shells aren't projected on, so their neighbours' counts and shares take in part of that weight.", "The d shell of Y is wide enough to take in part of the neighbours' states, so its weight in the filled states can be too high.", "These states are calculated without spin–orbit coupling, which would split Sb 5p."], "caution": "The crystal's structure or ground state is in some doubt; see the notes after the results.", "structure": {"cell": {"a": 9.569}, "sites": [["Y", "12a", 0.375, 0, 0.25], ["Cu", "12b", 0.875, 0, 0.25], ["Sb", "16c", 0.0782, 0.0782, 0.0782]], "relaxed_in": "r²SCAN", "starting_structure": "a calculated one from the Materials Project"}, "values": {"filled_shells": {"Y 4d": {"electrons_per_atom": 2.2, "centre_eV": -2.76, "lower_mark_eV": null, "upper_mark_eV": -0.7}, "Cu 3d": {"electrons_per_atom": 9.7, "centre_eV": -3.56, "lower_mark_eV": -4.3, "upper_mark_eV": -2.6}, "Sb 5s": {"electrons_per_atom": 1.6, "centre_eV": -9.56, "lower_mark_eV": -10.7, "upper_mark_eV": -5.0}, "Sb 5p": {"electrons_per_atom": 3.9, "centre_eV": -2.88, "lower_mark_eV": -5.3, "upper_mark_eV": -0.7}}, "shares_within_0.3_eV_of_the_valence_band_top_percent": {"Sb 5p": 61, "Y 4d": 25, "Cu 3d": 6, "Sb 5s": 1, "the rest": 7}, "shares_within_0.3_eV_of_the_conduction_band_bottom_percent": {"Y 4d": 62, "Sb 5p": 17, "Cu 3d": 7, "Sb 5s": 1, "the rest": 14}, "shares_of_the_highest_filled_state_percent": {"Sb 5p": 61, "Y 4d": 28, "Cu 3d": 5, "Sb 5s": 1, "the rest": 6}, "shares_of_the_lowest_empty_state_percent": {"Y 4d": 64, "Sb 5p": 14, "Cu 3d": 9, "the rest": 14}}, "ground_state": {"method": "r²SCAN", "program": "our DFT code", "energy_above_hull_meV_per_atom": 8, "magnetic_order": "none"}, "notes_on_the_results": {"notes": ["Part of Y 4d lies far down, among the s bands, which pull its lower mark down to −7.9 eV, so that isn't given as a value.", "The remaining notes are on the crystal's structure and ground state.", "In r²SCAN, a gap as narrow as this crystal's is often half the real one, or less."]}, "run_times": {"this_property": ["Our DFT code, r²SCAN single point with density of states (20 atoms, 5×5×5 k-mesh, 8×8×8 k-mesh for the density of states): 39 s on 16 vCPUs (AMD EPYC)."]}}